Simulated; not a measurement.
{"formula": "Mg2NiGe2", "space_group": "C2/m", "property": "orbital make-up of the electronic states", "method": {"name": "r²SCAN, with Löwdin's projections of the states", "program": "our DFT code", "known_error": "In our tests on 61 crystals, our DFT code and VASP agreed within 0.05 eV on a centre and 1 point on a share nine times in ten, but another choice of orbitals often changes a share by 10 to 60% of itself, and typically moves a centre by 0.1 eV, or by 0.3 for an early metal's d and 0.7 for a metal's p."}, "notes": ["Our DFT code projects the states on free atoms' orbitals, made orthogonal by Löwdin's method, and our own script averages over energy, so counts and shares are approximate.", "A shell's centre is the mean energy of the middle 80% of its filled states, over all its element's atoms, and its marks are the means around their 10% and 90% points. Its count includes its share of the bonds, so a formally empty shell has one too.", "Energies are from the Fermi level, and states are counted down to −12 eV, or −17 for Ge 4s and Ge 4p. A shell may have gaps between its marks, so its centre is a mean and needn't be a level. Weight in a distant band can pull a mark far out, and the centre too.", "Densities of states are of both spins, and are converged to about 5%, except beside narrow peaks and in dips. Those at the Fermi level are averaged over about 0.1 eV, so beside a steep edge they take in its tail.", "The rest of the states lies in shells that aren't named, such as most elements' outer s, or in no orbital, as between the atoms. Most metals' empty p shells aren't projected on, so their neighbours' counts and shares take in part of that weight."], "values": {"filled_shells": {"Ni 3d": {"electrons_per_atom": 9.0, "centre_eV": -2.27, "lower_mark_eV": -3.7, "upper_mark_eV": -1.2}, "Ge 4s": {"electrons_per_atom": 1.6, "centre_eV": -9.03, "lower_mark_eV": -11.2, "upper_mark_eV": -3.7}, "Ge 4p": {"electrons_per_atom": 3.6, "centre_eV": -3.45, "lower_mark_eV": -6.8, "upper_mark_eV": -0.9}}, "states_at_the_fermi_level_per_eV_per_atom": 0.31, "mean_states_per_eV_per_atom_in_ranges_from_the_fermi_level": {"−1.5 to 0 eV": 0.44, "−0.3 to 0 eV": 0.32, "0 to 0.3 eV": 0.3, "0 to 1.5 eV": 0.26}, "shares_at_the_fermi_level_percent": {"Ge 4p": 52, "Ni 3d": 27, "Ge 4s": 4, "the rest": 16}, "states_at_the_fermi_level_per_eV_per_atom_of_its_element": {"Ni 3d": 0.42, "Ge 4s": 0.033, "Ge 4p": 0.4}}, "structure": {"cell": {"a": 9.656, "b": 4.084, "c": 9.574, "beta": 117.2}, "sites": [["Mg", "4i", 0.0037, 0, 0.3297], ["Mg", "4i", 0.1877, 0, 0.1096], ["Ni", "4i", 0.2776, 0, 0.6482], ["Ge", "4i", 0.3503, 0, 0.4364], ["Ge", "4i", 0.4788, 0, 0.1211]], "relaxed_in": "r²SCAN", "starting_structure": "a calculated one from the Alexandria database"}, "ground_state": {"method": "r²SCAN", "program": "our DFT code", "energy_above_hull_meV_per_atom": 37, "magnetic_order": "none"}, "notes_on_the_results": {"notes": ["Within 1.5 eV of the Fermi level the density of states, per eV and atom and averaged over about 0.1 eV, is highest (0.82) at the lower end of that range. Within 1.5 eV of the Fermi level it is lowest (0.22) at +0.80 eV."]}, "run_times": {"this_property": ["Our DFT code, r²SCAN single point with density of states (10 atoms, 10×10×10 k-mesh, 18×18×18 k-mesh for the density of states): 87 s on 16 vCPUs (AMD EPYC)."]}}